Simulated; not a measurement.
{"formula": "Ce2ZrSe5", "space_group": "Pnma", "property": "Bader charges", "method": {"name": "r²SCAN, with Bader's analysis of the density", "program": "our DFT code", "known_error": "In our tests on over 100 crystals, our DFT code's and VASP's mean charges of an element differed by 0.01 e in the median, and by about 0.3 e at most, in perchlorates, where our DFT code's match a calculation with all the electrons."}, "notes": ["Sites are numbered by element in the order of the structure's list, and are given only where an element's atoms differ by 0.05 e or more.", "A Bader charge is not an oxidation state: in a salt it's usually smaller, and in an alloy it also counts how the atoms share the space.", "Our own script averages the atoms' charges, and gives any maximum of the density on a bond between two like atoms of a non-metal or metalloid to those atoms.", "The remaining notes are on the crystal's structure and ground state.", "r²SCAN leaves the 4f electron of trivalent Ce at the Fermi level, which can make an insulator a metal. A partly filled 4f shell has several states in r²SCAN, and a calculation can end in one that is up to 0.1 eV per atom above the lowest.", "Beside the open 4f shell of trivalent Ce, Eu or Yb, the gap in r²SCAN usually opens at the 4f levels, and was 4 to 8 times too narrow in our tests on five oxides.", "r²SCAN can choose the wrong magnetic order, or give one to a crystal that really has none."], "caution": "The crystal's structure or ground state is in some doubt; see the notes after the results.", "values": {"mean_charges_e": {"Ce": 1.81, "Zr": 2.03, "Se": -1.13}, "charges_of_unlike_sites_e": {"Se1": -1.17, "Se2": -1.18, "Se3": -1.14, "Se4": -1.08}, "mean_basin_volumes_Å3": {"Ce": 20.5, "Zr": 13.7, "Se": 28.9}}, "structure": {"cell": {"a": 12.179, "b": 8.417, "c": 7.762}, "sites": [["Ce", "8d", 0.1763, 0.0011, 0.0364], ["Zr", "4c", 0.4919, 0.25, 0.0774], ["Se", "4c", 0.207, 0.25, 0.3231], ["Se", "4c", 0.3153, 0.25, 0.8457], ["Se", "4c", 0.4948, 0.25, 0.4463], ["Se", "8d", 0.0837, 0.0369, 0.6678]], "relaxed_in": "r²SCAN", "starting_structure": "a calculated one from the Materials Project"}, "ground_state": {"method": "r²SCAN", "program": "our DFT code", "energy_above_hull_meV_per_atom": 0, "magnetic_order": "ferromagnetic", "kind_of_order_is_decided_in_this_method": false}, "notes_on_the_results": {"notes": ["The remaining notes are on the crystal's structure and ground state.", "The magnetic order is undecided, since the lowest states are too close to rank with confidence.", "The gap depends on the order: in r²SCAN and on the same k-points, another state, with opposed spins and no net moment, has a gap that is 0.14 eV wider."]}, "run_times": {"this_property": ["Our DFT code, r²SCAN single point with Bader charges, with its SCF unconverged (32 atoms, 64 k-points, spin-polarised): 8.8 min on 16 vCPUs (AMD EPYC).", "Our DFT code, r²SCAN single point with Bader charges (32 atoms, 64 k-points, spin-polarised): 20 min on 32 vCPUs (AMD EPYC).", "Together these used 13 vCPU-hours."]}}